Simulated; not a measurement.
{"material": "LaAg2In", "space_group": "Fm-3m (225)", "method": "Plane-wave PAW DFT in our DFT code, on a perfect, fully ordered crystal, which may really be disordered, or stable only at another pressure or temperature. The main method, r²SCAN, relaxed it at 0 K within its space group, and searched its primitive cell for a lower electronic or magnetic state. Its Fermi surface is in r²SCAN, PBEsol, LAK (the meta-GGA of Lebeda, Aschebrock and Kümmel), HSE06 and r²SCAN with spin–orbit coupling, all from that structure and any moments, with no further search. Spin–orbit coupling is left out unless it's named. The interpolated bands were cut into sheets at a row of energies, for a thermal mean at 295 K, and Chambers's formula was summed over the electrons' semiclassical orbits on them, without magnetic breakdown. Except in any section on phonons, the scattering isn't calculated. Every state is assumed to have either the same mean free path λ or the same relaxation time, whose size then cancels from the weak-field Hall coefficient. In r²SCAN with spin–orbit coupling the sheets are the program's coarser ones, since the run with the usual ones failed. The Hall tensors for assumed scattering in r²SCAN with spin–orbit coupling, at 295 K, and any bands' parts of them, come instead from further runs, in which our own code summed the weak-field limit of Chambers's formula over the sheets' triangles, with no orbits. Those sheets were cut at the usual accuracy, though in r²SCAN with spin–orbit coupling without the program's optional refinement.", "definitions": "The Hall tensor R is that of E = (R B) × J, and is negative for electrons. Its mean is a third of its trace. The Hall density is 1/|eR|, from that mean, and counts the carriers only for a single round pocket. ρλ is the resistivity times an equal path, and its mean is that of the mean conductivity. The Hall mobility is the size of the mean R over the mean resistivity, so in an anisotropic metal it mixes directions. It's left out where the anisotropy is extreme, or puts it above the mobility for every choice of axes. The ballistic conductance is per area of the named plane. x lies along a, y in the plane of a and b, and z at right angles to both.", "tests": "Our tests, as shares of a Hall tensor's largest component (or of 0.5e-10 m³/C, if that is more), for assumed scattering: in the main method, finer meshes and sheets moved about 4,000 metals' tensors at 0 K by a median 0.3%, about one in 100 by over 10%, and the worst by 56%. Our own sum over the triangles stands in for the orbits where the usual sheets failed, where ρλ differs over tenfold between directions, or where the tensors at 0 and 295 K lie very far apart. In PBEsol, VASP with BoltzTraP2 repeated 131 cells of up to 8 atoms within a median 2.5% for equal paths and 5% for equal times, though a tenth were over about 20% off, and the worst 73%. The finer settings moved the mean transverse magnetoresistance at 100 T nm by a median 0.3% of itself and up to 20%, where it's over 0.001%. HSE06's k-mesh is twice as coarse as the others', and neither it nor the phonons' meshes were tested.", "lab_check": "Our Hall coefficients missed their lab check, which was fixed beforehand for equal paths. In 15 nonmagnetic compounds at room temperature, two of them silicides and none an aluminide, the main method's differed from the measured ones by a median 59%, with one sign wrong, and 5 of 14 elements' signs were wrong too. For equal times the compounds' differed by 57%, with no sign wrong. With the phonons' own scattering they differed by 39%, with no sign wrong, in the 14 that gave a value. Most of the measurements are of films or were read off figures, and three doubtful ones were left out. Other studies of three of our worst misses, which we looked for only afterwards, differ from those used by up to tenfold and lie nearer to ours, so these figures may overstate our errors up to twofold.", "series": ["Crystals in Fm-3m with 2 Ag, 1 In and 1 X in the primitive cell: Hall coefficients"], "doubts": ["Some of these results are doubtful; see the notes after them."], "with_the_phonons'_scattering": {"method": "The linearised Boltzmann equation was solved at 295 K, at each functional's own 0 K lattice and without spin–orbit coupling, with harmonic phonons and their couplings from density-functional perturbation theory. It leaves out thermal expansion, anharmonicity, defects and all other scattering. The mean free path is ρλ over the resistivity, averaged over three axes.", "no_result": {"r²SCAN": "Its harmonic phonons have imaginary modes, of up to 1.8i meV, beside which the scattering has no converged value.", "PBEsol": "Its harmonic phonons have imaginary modes, of up to 1.9i meV, beside which the scattering has no converged value.", "RPBE": "Its harmonic phonons have imaginary modes, of up to 1.2i meV, beside which the scattering has no converged value."}}, "Hall_coefficient_at_295_K_for_assumed_scattering_1e-10_m3_C": {"r²SCAN": {"equal_mean_free_paths": 3.83, "equal_relaxation_times": 0.182}, "PBEsol": {"equal_mean_free_paths": 3.99, "equal_relaxation_times": 0.23}, "LAK": {"equal_mean_free_paths": 2.51, "equal_relaxation_times": -0.504}, "HSE06": {"equal_mean_free_paths": 4.12, "equal_relaxation_times": 0.237}, "r²SCAN with spin–orbit coupling": {"equal_mean_free_paths": 3.39, "equal_relaxation_times": -0.015}}, "its_mean_for_equal_paths": {"sign": "All 5 methods with a value have it positive, though they share that assumption.", "range_across_methods_1e-10_m3_C": 1.61, "as_percent_of_their_mean_size": 45.0, "equal_times_give_the_opposite_sign_in": ["LAK"]}, "from_that_mean": {"r²SCAN": {"sign": "as of holes", "Hall_density_1e22_per_cm3": 1.63, "Hall_density_per_atom": 0.38, "Hall_mobility_for_each_nm_of_path_cm2_V_s": 2.02}, "PBEsol": {"sign": "as of holes", "Hall_density_1e22_per_cm3": 1.56, "Hall_density_per_atom": 0.365, "Hall_mobility_for_each_nm_of_path_cm2_V_s": 2.17}, "HSE06": {"sign": "as of holes", "Hall_density_1e22_per_cm3": 1.52, "Hall_density_per_atom": 0.354, "Hall_mobility_for_each_nm_of_path_cm2_V_s": 2.05}, "r²SCAN with spin–orbit coupling": {"sign": "as of holes", "Hall_density_1e22_per_cm3": 1.84, "Hall_density_per_atom": 0.43, "Hall_mobility_for_each_nm_of_path_cm2_V_s": 1.78}}, "by_band_in_r²SCAN_for_equal_paths": {"about": "The bands near the Fermi level, upwards in energy, but for those with next to no part. Two that a screw axis sticks together on a face of the zone count as one.", "bands": [{"percent_of_the_conductivity": 0.0, "part_of_the_mean_Hall_coefficient_1e-10_m3_C": 0.006}, {"percent_of_the_conductivity": 0.1, "part_of_the_mean_Hall_coefficient_1e-10_m3_C": 0.1}, {"percent_of_the_conductivity": 54.3, "part_of_the_mean_Hall_coefficient_1e-10_m3_C": 8.68}, {"percent_of_the_conductivity": 45.6, "part_of_the_mean_Hall_coefficient_1e-10_m3_C": -4.95}]}, "magnetoresistance": {"about": "The rise of the resistivity in a field, in % and to no finer than 0.001, for equal paths. It depends only on the field times the path. A mean is over fields and currents along x, y and z. These values have no lab check.", "transverse_mean": {"r²SCAN": {"100 T nm": 1.7, "1000 T nm": 66.0}, "PBEsol": {"100 T nm": 1.7, "1000 T nm": 65.0}, "LAK": {"100 T nm": 2.0, "1000 T nm": 70.0}, "HSE06": {"100 T nm": 1.7, "1000 T nm": 67.0}, "r²SCAN with spin–orbit coupling": {"100 T nm": 1.7, "1000 T nm": 66.0}}, "longitudinal_mean": {"r²SCAN": {"100 T nm": 0.59, "1000 T nm": 13.0}, "PBEsol": {"100 T nm": 0.54, "1000 T nm": 13.0}, "LAK": {"100 T nm": 0.89, "1000 T nm": 16.0}, "HSE06": {"100 T nm": 0.52, "1000 T nm": 11.0}, "r²SCAN with spin–orbit coupling": {"100 T nm": 0.6, "1000 T nm": 14.0}}}, "Fermi_surface": {"r²SCAN": {"rho_lambda_1e-16_ohm_m2": 19.0, "mean_speed_1e5_m_s": 6.89, "ballistic_conductance_1e15_S_m2": {"(001)": 0.39, "(110)": 0.391, "(111)": 0.405}}, "PBEsol": {"rho_lambda_1e-16_ohm_m2": 18.4, "mean_speed_1e5_m_s": 6.54, "ballistic_conductance_1e15_S_m2": {"(001)": 0.405, "(110)": 0.405, "(111)": 0.416}}, "LAK": {"rho_lambda_1e-16_ohm_m2": 20.6, "mean_speed_1e5_m_s": 6.84, "ballistic_conductance_1e15_S_m2": {"(001)": 0.356, "(110)": 0.359, "(111)": 0.374}}, "HSE06": {"rho_lambda_1e-16_ohm_m2": 20.1, "mean_speed_1e5_m_s": 7.66, "ballistic_conductance_1e15_S_m2": {"(001)": 0.366, "(110)": 0.37, "(111)": 0.383}}, "r²SCAN with spin–orbit coupling": {"rho_lambda_1e-16_ohm_m2": 19.0, "mean_speed_1e5_m_s": 6.79, "ballistic_conductance_1e15_S_m2": {"(001)": 0.388, "(110)": 0.389, "(111)": 0.404}}}, "at_0_K": {"Hall_coefficient_1e-10_m3_C": {"r²SCAN": {"equal_mean_free_paths": 4.65, "equal_relaxation_times": 0.48}}, "largest_change_of_a_component_with_finer_meshes_and_sheets_in_r²SCAN": {"equal_mean_free_paths": {"1e-10_m3_C": 0.003, "percent_of_the_largest_component": 0.1}, "equal_relaxation_times": {"1e-10_m3_C": 0.002, "percent_of_the_largest_component": 0.4}}}, "copper_calculated_likewise": {"Hall_coefficient_at_295_K_1e-10_m3_C": {"with_the_phonons'_scattering": {"r²SCAN": -0.399, "PBEsol": -0.389, "RPBE": -0.477}, "equal_mean_free_paths": {"r²SCAN": -0.357, "PBEsol": -0.358, "LAK": -0.35, "HSE06": -0.375}, "equal_relaxation_times": {"r²SCAN": -0.452, "PBEsol": -0.453, "LAK": -0.444, "HSE06": -0.472}}, "transverse_magnetoresistance_at_100_T_nm_percent": {"r²SCAN": 0.027, "PBEsol": 0.027, "LAK": 0.027, "HSE06": 0.028}}, "structure_in_r²SCAN": {"conventional_cell": {"lengths_A": [7.2027, 7.2027, 7.2027], "angles_deg": [90.0, 90.0, 90.0]}, "primitive_vectors_A": [[0.0, 3.6014, 3.6014], [3.6014, 0.0, 3.6014], [3.6014, 3.6014, 0.0]], "fractional_sites": [["La", 0.0, 0.0, 0.0], ["Ag", 0.25, 0.25, 0.25], ["Ag", 0.75, 0.75, 0.75], ["In", 0.5, 0.5, 0.5]]}, "notes_on_the_results": {"doubts": ["Its lattice has imaginary harmonic phonons at 295 K in r²SCAN, PBEsol and RPBE, of up to 1.9i meV. Whether the real crystal keeps this structure wasn't calculated. In PBEsol the program warned that its phonons hadn't converged with their meshes."]}, "run_times": ["r²SCAN relaxation of the crystal, with a search for lower electronic states, in our DFT code (4 atoms): 33 s on 32 vCPUs (AMD EPYC).", "r²SCAN Fermi sheets at 295 K, with their orbits in a magnetic field, in our DFT code (4 atoms): 192 s on 16 vCPUs (AMD EPYC).", "r²SCAN Fermi sheets at 0 K, with their orbits in a magnetic field, in our DFT code, 2 runs (4 atoms): 13 to 54 s each on 16 vCPUs (Intel Xeon).", "PBEsol Fermi sheets at 295 K, with their orbits in a magnetic field, in our DFT code (4 atoms): 116 s on 16 vCPUs (AMD EPYC).", "LAK Fermi sheets at 295 K, with their orbits in a magnetic field, in our DFT code (4 atoms): 115 s on 16 vCPUs (Intel Xeon).", "HSE06 Fermi sheets at 295 K, with their orbits in a magnetic field, in our DFT code (4 atoms): 187 s on 16 vCPUs (AMD EPYC).", "r²SCAN with spin–orbit coupling Fermi sheets at 295 K, with their orbits in a magnetic field, in our DFT code, in which at least one calculation stopped for want of memory: 43 s on 16 vCPUs (AMD EPYC).", "r²SCAN with spin–orbit coupling Fermi sheets at 295 K, with their orbits in a magnetic field, in our DFT code (4 atoms): 34 s on 16 vCPUs (Intel Xeon).", "r²SCAN phonons and their Hall coefficient, in our DFT code (4 atoms): 1,461 s on 32 vCPUs (Intel Xeon).", "PBEsol relaxation of the crystal, with a search for lower electronic states, in our DFT code (4 atoms): 25 s on 32 vCPUs (AMD EPYC 9755).", "PBEsol phonons and their Hall coefficient, in our DFT code (4 atoms): 629 s on 32 vCPUs (AMD EPYC).", "RPBE relaxation of the crystal, with a search for lower electronic states, in our DFT code (4 atoms): 30 s on 32 vCPUs (AMD EPYC).", "RPBE phonons and their Hall coefficient, in our DFT code (4 atoms): 699 s on 32 vCPUs (AMD EPYC).", "r²SCAN with spin–orbit coupling Fermi sheets at 295 K, for the sum over their triangles, in our DFT code (4 atoms): 39 s on 16 vCPUs (Intel Xeon)."]}